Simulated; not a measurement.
{"formula": "Sc4AgZn3", "space_group": "R-3m", "property": "orbital make-up of the electronic states", "method": {"name": "r²SCAN, with Löwdin's projections of the states", "program": "our DFT code", "known_error": "In our tests on 61 crystals, our DFT code and VASP agreed within 0.05 eV on a centre and 1 point on a share nine times in ten, but another choice of orbitals often changes a share by 10 to 60% of itself, and typically moves a centre by 0.1 eV, or by 0.3 for an early metal's d and 0.7 for a metal's p."}, "notes": ["Our DFT code projects the states on free atoms' orbitals, made orthogonal by Löwdin's method, and our own script averages over energy, so counts and shares are approximate.", "A shell's centre is the mean energy of the middle 80% of its filled states, over all its element's atoms, and its marks are the means around their 10% and 90% points. Its count includes its share of the bonds, so a formally empty shell has one too.", "In our tests against measurement (in arXiv:1505.05245 and arXiv:2007.11150), r²SCAN put the d states of Zn and Cd 1.6 to 3.2 eV too high.", "Energies are from the Fermi level, and states are counted down to −12 eV, or −17 for Sc 3d and Zn 3d. A shell may have gaps between its marks, so its centre is a mean and needn't be a level. Weight in a distant band can pull a mark far out, and the centre too.", "Densities of states are of both spins, and are converged to about 5%, except beside narrow peaks and in dips. Those at the Fermi level are averaged over about 0.1 eV, so beside a steep edge they take in its tail.", "The rest of the states lies in shells that aren't named, such as most elements' outer s, or in no orbital, as between the atoms. Most metals' empty p shells aren't projected on, so their neighbours' counts and shares take in part of that weight.", "The d shell of Sc is wide enough to take in part of the neighbours' states, so its weight in the filled states and at the Fermi level can be too high."], "values": {"filled_shells": {"Sc 3d": {"electrons_per_atom": 2.1, "centre_eV": -1.6, "lower_mark_eV": -4.8, "upper_mark_eV": -0.2}, "Ag 4d": {"electrons_per_atom": 9.7, "centre_eV": -5.42, "lower_mark_eV": -5.7, "upper_mark_eV": -4.9}, "Zn 3d": {"electrons_per_atom": 9.9, "centre_eV": -7.24, "lower_mark_eV": -7.4, "upper_mark_eV": -7.1}}, "states_at_the_fermi_level_per_eV_per_atom": 0.71, "mean_states_per_eV_per_atom_in_ranges_from_the_fermi_level": {"−1.5 to 0 eV": 0.66, "−0.3 to 0 eV": 0.68, "0 to 0.3 eV": 0.76, "0 to 1.5 eV": 0.9}, "shares_at_the_fermi_level_percent": {"Sc 3d": 75, "Ag 4d": 1, "Zn 3d": 1, "the rest": 23}, "states_at_the_fermi_level_per_eV_per_atom_of_its_element": {"Sc 3d": 1.06, "Ag 4d": 0.076, "Zn 3d": 0.017}}, "structure": {"cell": {"a": 4.742, "c": 23.238}, "sites": [["Sc", "6c", 0, 0, 0.1268], ["Sc", "6c", 0, 0, 0.3767], ["Ag", "3a", 0, 0, 0], ["Zn", "3b", 0, 0, 0.5], ["Zn", "6c", 0, 0, 0.2498]], "relaxed_in": "r²SCAN", "starting_structure": "a calculated one from the Alexandria database"}, "ground_state": {"method": "r²SCAN", "program": "our DFT code", "energy_above_hull_meV_per_atom": 5, "magnetic_order": "none"}, "notes_on_the_results": {"notes": ["Within 1.5 eV of the Fermi level the density of states, per eV and atom and averaged over about 0.1 eV, is highest (1.28) at +0.45 eV. It stays above half of that from −0.33 to +0.62 eV. Within 1.5 eV of the Fermi level it is lowest (0.26) at +0.75 eV."]}, "run_times": {"this_property": ["Our DFT code, r²SCAN single point with density of states (8 atoms, 9×9×9 k-mesh, 16×16×16 k-mesh for the density of states): 23 s on 16 vCPUs (AMD EPYC)."]}}